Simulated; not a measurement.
{"formula": "AgMnTaS4", "space_group": "Imma", "property": "relaxed structure and formation energy", "method": {"name": "r²SCAN", "program": "dft", "known_error": "On magnetic metals in our tests, it missed measured formation enthalpies by 0.08 eV per atom and volumes by 2% on average. Its competing phases and elements may have used any of our builds. Put on one zero, their energies agreed within 0.13 meV per atom in nine of ten, but about one magnetic run in fifty ended in another state."}, "notes": ["A learned potential took the relaxation's first steps, and DFT finished it. No distortion of lower symmetry was looked for, except any that an order of spins or orbitals brings, so the crystal may be unstable against one.", "The values with spin–orbit coupling rest on a further run, with no atom moved and the spins started along c. All the others leave it out.", "The hull is built from a list of measured and predicted phases of these elements, in the same method. Most of those were relaxed by a learned potential and then loosely by DFT, which in a few left the potential's cell as it was.", "In our tests the cohesive energies of 22 transition metals missed by 0.4 eV per atom on average, and a compound carries its elements' errors in proportion.", "The states at the Fermi level are averaged over about 0.1 eV.", "A label such as S1 counts that element's sites, in the structure's order.", "Our list of phases has no other structure of this formula, so none was compared.", "Without a U, r²SCAN can turn an insulating sulfide or selenide with moments into a metal, as r²SCAN did GaV₄S₈ in our tests, though most such metals had no gap in HSE06 either.", "r²SCAN can give a metal moments that are too large, or that the real one lacks, and can choose the wrong order."], "values": {"formation_energy_eV_per_atom": -0.872, "energy_above_hull_meV_per_atom": 27, "cohesive_energy_eV_per_atom": 4.57, "band_gap_eV": 0.0, "states_at_fermi_level_per_eV_per_atom": 0.23, "unenhanced_sommerfeld_coefficient_mJ_per_K2_per_mol_of_atoms": 0.54, "density_g_per_cm3": 5.46, "volume_Å3_per_atom": 20.49, "magnetic_order": "antiferromagnetic", "kind_of_order_is_decided_in_this_method": true, "net_moment_μB_per_formula_unit": 0.0, "formation_energy_with_spin_orbit_eV_per_atom": -0.869, "band_gap_with_spin_orbit_eV": 0.0, "states_at_fermi_level_with_spin_orbit_per_eV_per_atom": 0.23, "dimensions_of_bonding": 3, "is_polar": false, "nearest_neighbours_Å": {"Ta–S": 2.45, "Ag–S": 2.46, "Mn–S": 2.47}, "neighbours": {"Ag": "4 S (2 at 2.46 and 2 at 2.49 Å) [AgS₄ tetrahedron, angles 104 to 112°]", "Mn": "6 S (4 at 2.47 and 2 at 2.71 Å) [MnS₆ octahedron, angles 81 to 99°]", "Ta": "6 S (2 at 2.45 and 4 at 2.47 Å) [TaS₆ octahedron, angles 87 to 93°]", "S1": "2 Ta at 2.47 Å, 1 Ag at 2.49 Å and 1 Mn at 2.71 Å", "S2": "1 Ta at 2.45 Å, 1 Ag at 2.46 Å and 2 Mn at 2.47 Å"}, "shortest_distances_of_other_pairs_Å": {"Ta–Ta": 3.57, "Mn–Mn": 3.67, "Mn–Ta": 3.75}, "lowest_mixture_of_other_formulas": [{"formula": "AgTaS3", "space_group": "P-1", "share_of_atoms": 0.714, "formation_energy_eV_per_atom": -0.811, "structure_is_from": "our own calculations"}, {"formula": "MnS", "space_group": "F-43m", "share_of_atoms": 0.286, "formation_energy_eV_per_atom": -1.12, "structure_is_from": "the Materials Project"}], "energy_above_that_mixture_meV_per_atom": 27}, "structure": {"cell": {"a": 7.147, "b": 7.343, "c": 10.931}, "sites": [["Ag", "4e", 0, 0.25, 0.612], ["Mn", "4a", 0, 0, 0], ["Ta", "4c", 0.25, 0.25, 0.25], ["S", "8h", 0, 0.0181, 0.248], ["S", "8i", 0.2283, 0.25, 0.0261]], "relaxed_in": "r²SCAN", "before_relaxation": {"source": "a calculated one from the Alexandria database", "space_group": "Imma", "cell": {"a": 7.127, "b": 7.424, "c": 10.882}, "sites": [["Ag", "4e", 0, 0.25, 0.6153], ["Mn", "4a", 0, 0, 0], ["Ta", "4c", 0.25, 0.25, 0.25], ["S", "8h", 0, 0.019, 0.2465], ["S", "8i", 0.2239, 0.25, 0.0225]]}}, "notes_on_the_results": {"notes": ["Through its 4 S, Ag shares corners with 6 Mn and 6 Ta. Through its 6 S, Mn shares edges with 2 Mn and 4 Ta, and corners with 6 Ag. Through its 6 S, Ta shares edges with 4 Mn and 2 Ta, and corners with 6 Ag.", "The formation energy is relative to fcc Ag, antiferromagnetic δ-Mn (lower in r²SCAN than its usual form), bcc Ta and orthorhombic S₈.", "The AgTaS₃ in the mixture lies 11 meV per atom below a measured form, which is in space group Cmcm (COD 1509528).", "The MnS in the mixture lies 45 meV per atom below its usual form, which is in space group Fm-3m (COD 9008675).", "It has no gap, as the valence and conduction bands overlap, by at least 0.62 eV.", "With spin–orbit coupling it has no gap, as the valence and conduction bands overlap by at least 0.61 eV. Without it there is none, as they overlap by at least 0.62 eV. The two overlaps come from different k-points, so a change in them needn't all be the coupling's."]}, "run_times": {"relaxation_and_ground_state": ["The learned potential PET-OMat, first guess at the structure, which DFT may not use (14 atoms): 11 s on 4 vCPUs (AMD EPYC).", "r²SCAN single point (14 atoms, 48 k-points, spin-polarised): 16 s on 4 vCPUs (AMD EPYC).", "r²SCAN single point, 13 runs (spin-polarised): from 11 s (14 atoms, 180 k-points, light settings) to 57 s (28 atoms, 192 k-points) on 16 vCPUs (AMD EPYC), summing to 5.7 min.", "r²SCAN relaxation, 4 runs (spin-polarised): from 15 s (14 atoms, 144 k-points, 6 steps) to 3.0 min (28 atoms, 192 k-points, 5 steps) on 16 vCPUs (AMD EPYC), summing to 4.4 min.", "r²SCAN single point with band energies, 3 runs (14 atoms, 384 k-points, spin-polarised): from 27 s (bands at 26 k-points) to 40 s (bands at 239 k-points) on 16 vCPUs (AMD EPYC), summing to 1.7 min.", "r²SCAN single point with density of states (14 atoms, 4×4×4 k-mesh, 8×8×8 k-mesh for the density of states, spin-polarised): 23 s on 16 vCPUs (AMD EPYC).", "r²SCAN+SOC single point with density of states (14 atoms, 4×4×4 k-mesh, 8×8×8 k-mesh for the density of states): 48 s on 16 vCPUs (AMD EPYC).", "r²SCAN+SOC single point with band energies (14 atoms, 4×4×4 k-mesh, bands at 15 k-points): 19 s on 16 vCPUs (AMD EPYC).", "Together these used 3.6 vCPU-hours."]}}